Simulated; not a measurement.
{"formula": "Ni2GaAs", "space_group": "P2_1/c", "property": "band gap", "method": {"name": "HSE06, without phonons or spin–orbit coupling", "program": "dft", "known_error": "In our tests HSE06 closed several narrow gaps, of up to 0.3 eV, and an optical one of 0.75 eV. A zero can also be false where the real crystal has a lower symmetry."}, "structure": {"cell": {"a": 7.017, "b": 5.748, "c": 5.32, "beta": 90.3}, "sites": [["Ni", "4e", 0.1088, 0.1966, 0.4934], ["Ni", "4e", 0.3624, 0.6883, 0.0048], ["Ga", "4e", 0.3801, 0.1052, 0.1947], ["As", "4e", 0.1354, 0.5759, 0.3091]], "relaxed_in": "r²SCAN", "starting_structure": "a calculated one from the Alexandria database"}, "values": {"band_gap_eV": 0.0}, "ground_state": {"method": "r²SCAN", "program": "dft", "energy_above_hull_meV_per_atom": 26, "band_gap_eV": 0.0, "magnetic_order": "none"}, "run_times": {"this_property": ["HSE06 single point with band energies (16 atoms, 80 k-points, bands at 9 k-points): 7.0 min on 16 vCPUs (AMD EPYC)."]}}